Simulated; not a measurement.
{"material": "amorphous SiO₂/largely crystalline HfO₂ with an oxide layer of 50% Nb and 50% Tb", "family": "dipole layers between amorphous silica and largely crystalline hafnia", "design": {"dopant": "Nb", "codopant": "Tb", "share": 50}, "added_cations_1e14_per_cm2": {"Nb": 3.63, "Tb": 3.63}, "method": "Learned potentials made this structure. NEP89 quenched the two films, and PET-MAD relaxed them, and then, with every mass set to 25 u, melted the middle of the stack at 5000 K, held it at 3200 K for 4.5 ps, cooled it to 1400 K in 9 ps and then to 100 K, and relaxed it. r²SCAN in our DFT code at 500 eV (PAW, Γ point, dipole correction) then relaxed it for up to 12 steps, towards 0.12 eV/Å. Atoms tagged 0 stayed where the potentials put them, and those tagged 2 moved as one body. The undoped stacks' and crystalline oxides' values were calculated beforehand in our DFT code, with the same PAW files. A threshold shift is the vacuum step of a blank, which is the same stack with a layer of HfO₂, less this stack's. The learned potential is poor for open 4f shells, so it melted Y in place of Tb, and only the DFT relaxation tells the two apart. There Tb is trivalent, with its 4f electrons held in the core, so their levels are left out of the gap.", "check_against_measurements": "This method missed its check: for six elements, differences between mean shifts were 0.32 V off, where 0.25 was allowed and predicting no change gives 0.44. That supports a large change's direction, and not its size. The other quantities are unchecked. No measured shift was compared for Nb. No measured shift was compared for Tb.", "limits": "There is no silicon channel, gate metal or fixed charge, and the layer was put at the interface by hand. The potentials have no explicit long-range electrostatics. PET-MAD's energies favour large dipoles more than r²SCAN's do, so it probably exaggerates differences between layers. The slab's free faces can set its gap. The melt's height is fixed by an assumed volume for each oxide, which the added thickness mostly repeats.", "note": "This is one small glass. Its step scatters from glass to glass by 0.6 to 1.2 V, depending on the layer, so only the mean of many is a prediction. A state's shares are as our DFT code divides it among the atoms, and another division would give other shares.", "caution": "Some of these results are doubtful; see the notes after them.", "zero_of_the_shifts": "The blank only adds HfO₂ to HfO₂, which should shift nothing, yet its vacuum step lies 0.26 ± 0.05 V from that of the stack with no layer, for an unknown cause. So the zero of these shifts is unsure by about that much, and those from the blank were mostly more negative than the measured ones. This layer's mean shift is negative from the blank and positive from the stack with no layer, so the calculation doesn't show which way it moves a threshold.", "threshold_shift_of_all_cells_V": {"mean": -0.138, "standard_error": 0.072, "cells": 128, "mean_from_the_stack_with_no_layer": 0.127}, "r2SCAN": {"vacuum_step_hafnia_less_silica_eV": -0.683, "slab_gap_eV": 3.229, "highest_filled_state_shares": {"O": 0.96, "Si": 0.0, "Hf": 0.04, "Nb": 0.0, "Tb": 0.0}, "lowest_empty_state_shares": {"O": 0.31, "Si": 0.01, "Hf": 0.0, "Nb": 0.66, "Tb": 0.01}, "threshold_shift_V": -0.285, "largest_force_left_eV_per_angstrom": 0.077, "dopants": {"Nb": {"effective_coordination_number": 4.21, "oxygen_bond_angstrom": 1.892, "share_of_its_oxygens_on_Si": 0.29, "share_of_its_oxygens_on_Hf": 0.29}, "Tb": {"effective_coordination_number": 5.38, "oxygen_bond_angstrom": 2.285, "share_of_its_oxygens_on_Si": 0.11, "share_of_its_oxygens_on_Hf": 0.63}}, "Si_O_Si_bridges": 45, "oxygens_on_one_Si": 6, "O_O_bonds": 0}, "structure_from_the_learned_potentials": {"cell_angstrom": [10.5, 10.5, 30.0], "elements": "O O O Si O O Si O O Si Si Si O O Si Si O Si O Si O Si Si Si O O Si O Si O O O Si Si O O Si O O Si O O Si O O O O O O O O O O Si O Si Si O O Si O O O O O O O O Si O O O O Hf Hf O O O O O O O O Hf Hf O O Hf O O O Hf O O O O Hf Hf O O O O Hf O Hf O O O Hf O Hf Hf O O O O O Hf Hf Hf O O O Hf Hf O O Hf O Hf O O O Hf O Hf O O O O Hf O Hf O Nb O Tb O Nb O O Tb Tb Nb O O O O O O O O Tb O O O O Nb", "tags": "011011110011110001000010000011011101011110111101000011001110011110001010212112212221211212111111112222111222212212111221122122111222221121122211111111111111111111111111", "positions_angstrom": [[9.99, 1.163, 5.675], [7.021, 1.392, 11.214], [4.73, 7.458, 11.16], [6.334, 0.602, 7.465], [10.239, 8.308, 9.647], [5.309, 7.016, 18.646], [8.248, 2.432, 11.235], [0.698, 9.936, 11.418], [8.33, 4.993, 8.167], [7.31, 4.896, 9.432], [0.194, 2.23, 9.639], [4.571, 8.79, 10.219], [8.413, 9.685, 10.88], [10.497, 3.764, 10.154], [10.016, 8.405, 8.056], [2.273, 7.023, 7.285], [2.165, 5.665, 6.387], [8.745, 6.912, 12.764], [5.89, 4.426, 8.751], [10.462, 2.546, 6.464], [2.137, 4.033, 8.456], [7.879, 7.685, 6.242], [4.117, 4.508, 12.109], [8.198, 4.75, 6.551], [9.816, 9.944, 7.555], [5.176, 10.099, 6.913], [4.969, 8.501, 7.135], [7.59, 0.715, 6.446], [10.13, 2.825, 13.602], [6.965, 6.293, 10.129], [8.616, 7.689, 7.679], [4.272, 2.924, 12.358], [0.151, 4.76, 11.422], [9.895, 9.056, 11.044], [2.608, 6.528, 8.81], [7.784, 3.781, 10.483], [9.007, 10.452, 6.23], [3.185, 5.082, 13.317], [3.577, 4.673, 10.59], [7.071, 10.464, 10.447], [2.729, 0.776, 12.441], [3.49, 7.952, 6.69], [6.074, 6.587, 11.461], [7.197, 7.246, 12.413], [9.407, 1.604, 10.416], [10.228, 9.354, 15.416], [8.546, 9.016, 5.478], [0.162, 7.087, 19.013], [6.987, 0.029, 8.83], [0.841, 7.789, 7.334], [8.214, 6.169, 5.708], [1.482, 3.083, 6.103], [6.862, 10.384, 15.457], [3.55, 1.89, 13.356], [6.249, 7.796, 6.397], [5.566, 3.624, 7.352], [2.376, 5.183, 9.652], [7.734, 8.444, 17.01], [1.567, 1.443, 10.088], [2.477, 4.132, 6.871], [10.492, 2.224, 8.047], [8.741, 2.853, 12.73], [5.705, 9.741, 10.868], [3.153, 9.637, 10.35], [5.564, 5.226, 12.171], [5.664, 2.043, 7.665], [4.088, 3.887, 6.724], [4.992, 8.235, 8.724], [2.078, 0.198, 11.053], [6.736, 4.058, 6.304], [1.288, 5.701, 10.783], [9.41, 3.754, 6.121], [3.678, 0.161, 22.508], [9.031, 0.095, 20.306], [2.265, 5.418, 22.993], [5.032, 9.011, 20.311], [1.536, 8.111, 16.886], [8.886, 1.919, 24.473], [8.888, 8.915, 24.474], [5.079, 5.427, 20.667], [1.15, 0.168, 22.708], [6.401, 3.669, 22.708], [0.828, 8.919, 24.52], [6.569, 5.43, 19.23], [10.182, 0.167, 24.1], [5.061, 1.654, 20.086], [2.388, 5.031, 16.207], [2.266, 8.918, 22.994], [2.697, 7.121, 18.85], [8.887, 5.419, 24.475], [7.222, 5.395, 16.942], [9.244, 3.608, 20.437], [7.496, 0.125, 18.802], [10.337, 1.82, 20.2], [7.816, 5.366, 20.918], [2.568, 5.444, 20.863], [3.991, 7.161, 20.392], [6.686, 2.13, 18.671], [8.929, 7.162, 22.516], [3.636, 8.916, 24.466], [8.93, 0.163, 22.517], [0.827, 1.919, 24.521], [1.146, 8.866, 19.166], [2.37, 0.142, 18.902], [1.339, 5.425, 19.283], [6.402, 0.17, 22.708], [3.676, 3.665, 22.51], [1.148, 3.668, 22.705], [4.929, 7.168, 24.095], [5.636, 7.23, 15.552], [7.518, 8.919, 23.001], [2.264, 1.919, 22.993], [7.764, 8.951, 20.816], [6.075, 1.918, 24.521], [5.204, 9.421, 17.541], [7.963, 3.852, 18.912], [7.831, 1.942, 20.747], [4.929, 0.167, 24.094], [10.182, 3.667, 24.099], [1.333, 2.005, 18.834], [2.596, 1.923, 20.851], [1.151, 7.167, 22.707], [6.403, 7.169, 22.71], [4.031, 3.553, 20.334], [4.929, 3.668, 24.094], [6.076, 5.418, 24.522], [10.495, 1.343, 13.984], [6.58, 8.745, 18.947], [2.466, 2.624, 14.37], [7.516, 1.919, 23.0], [3.634, 1.916, 24.464], [3.636, 5.419, 24.465], [0.829, 5.417, 24.52], [10.182, 7.167, 24.099], [2.509, 8.858, 20.831], [9.238, 7.135, 20.487], [3.678, 7.164, 22.508], [2.584, 3.663, 18.923], [0.075, 3.88, 18.616], [8.927, 3.666, 22.517], [7.517, 5.419, 23.002], [6.076, 8.92, 24.521], [3.751, 0.166, 20.416], [10.103, 10.102, 18.545], [7.377, 6.97, 15.954], [9.377, 5.588, 12.008], [8.73, 0.047, 16.71], [7.822, 7.096, 19.1], [5.169, 0.265, 15.974], [0.809, 1.592, 16.982], [0.669, 3.77, 12.635], [9.138, 4.019, 16.921], [3.854, 7.847, 16.859], [1.828, 4.623, 14.604], [10.32, 3.818, 14.929], [8.105, 2.108, 17.092], [9.752, 8.078, 12.319], [4.606, 1.186, 14.319], [10.382, 5.324, 20.728], [5.332, 1.613, 17.215], [10.324, 8.944, 20.733], [8.666, 6.877, 14.398], [1.474, 0.471, 15.319], [1.032, 6.443, 14.368], [3.418, 9.768, 15.717], [9.716, 6.324, 16.648], [5.436, 3.776, 18.83], [0.225, 7.521, 15.706]]}, "structure_after_r2SCAN": {"cell_angstrom": [10.5, 10.5, 30.0], "elements": "O O O Si O O Si O O Si Si Si O O Si Si O Si O Si O Si Si Si O O Si O Si O O O Si Si O O Si O O Si O O Si O O O O O O O O O O Si O Si Si O O Si O O O O O O O O Si O O O O Hf Hf O O O O O O O O Hf Hf O O Hf O O O Hf O O O O Hf Hf O O O O Hf O Hf O O O Hf O Hf Hf O O O O O Hf Hf Hf O O O Hf Hf O O Hf O Hf O O O Hf O Hf O O O O Hf O Hf O Nb O Tb O Nb O O Tb Tb Nb O O O O O O O O Tb O O O O Nb", "tags": "011011110011110001000010000011011101011110111101000011001110011110001010212112212221211212111111112222111222212212111221122122111222221121122211111111111111111111111111", "positions_angstrom": [[9.99, 1.163, 5.675], [7.014, 1.36, 11.202], [4.73, 7.405, 11.154], [6.334, 0.602, 7.465], [10.226, 8.272, 9.636], [5.395, 6.407, 18.362], [8.246, 2.392, 11.197], [0.685, 9.855, 11.401], [8.33, 4.993, 8.167], [7.31, 4.896, 9.432], [0.197, 2.181, 9.624], [4.56, 8.741, 10.219], [8.388, 9.634, 10.879], [10.519, 3.72, 10.103], [10.016, 8.405, 8.056], [2.273, 7.023, 7.285], [2.165, 5.665, 6.387], [8.752, 6.777, 12.666], [5.89, 4.426, 8.751], [10.462, 2.546, 6.464], [2.137, 4.033, 8.456], [7.879, 7.685, 6.242], [4.182, 4.332, 12.041], [8.198, 4.75, 6.551], [9.816, 9.944, 7.555], [5.176, 10.099, 6.913], [4.969, 8.501, 7.135], [7.59, 0.715, 6.446], [10.265, 2.584, 13.43], [6.973, 6.302, 10.105], [8.616, 7.689, 7.679], [4.378, 2.745, 12.28], [0.203, 4.684, 11.381], [9.866, 8.998, 11.035], [2.608, 6.528, 8.81], [7.779, 3.752, 10.464], [9.007, 10.452, 6.23], [3.268, 4.88, 13.262], [3.592, 4.564, 10.55], [7.051, 10.428, 10.447], [2.754, 0.632, 12.365], [3.49, 7.952, 6.69], [6.065, 6.523, 11.443], [7.194, 7.151, 12.407], [9.394, 1.56, 10.366], [10.281, 8.899, 15.121], [8.546, 9.016, 5.478], [0.262, 6.465, 18.732], [6.987, 0.029, 8.83], [0.841, 7.789, 7.334], [8.214, 6.169, 5.708], [1.482, 3.083, 6.103], [6.861, 9.804, 15.162], [3.655, 1.685, 13.27], [6.249, 7.796, 6.397], [5.566, 3.624, 7.352], [2.406, 5.165, 9.646], [7.777, 7.898, 16.773], [1.553, 1.356, 10.046], [2.477, 4.132, 6.871], [10.492, 2.224, 8.047], [8.808, 2.748, 12.686], [5.674, 9.716, 10.863], [3.119, 9.542, 10.283], [5.602, 5.107, 12.071], [5.664, 2.043, 7.665], [4.088, 3.887, 6.724], [4.992, 8.235, 8.724], [2.058, 0.101, 10.993], [6.736, 4.058, 6.304], [1.331, 5.658, 10.786], [9.41, 3.754, 6.121], [3.805, -0.484, 22.212], [9.126, -0.532, 20.021], [2.392, 4.772, 22.696], [5.122, 8.39, 20.039], [1.543, 7.702, 16.688], [9.013, 1.274, 24.176], [9.015, 8.27, 24.177], [5.179, 4.813, 20.393], [1.277, -0.477, 22.411], [6.528, 3.024, 22.412], [0.955, 8.274, 24.223], [6.649, 4.812, 18.966], [10.309, -0.478, 23.804], [5.156, 1.032, 19.831], [2.448, 4.84, 16.136], [2.393, 8.272, 22.697], [2.783, 6.519, 18.556], [9.014, 4.774, 24.179], [7.269, 4.779, 16.682], [9.354, 2.983, 20.152], [7.564, -0.483, 18.531], [10.434, 1.191, 19.908], [7.935, 4.737, 20.627], [2.679, 4.796, 20.542], [4.08, 6.541, 20.096], [6.757, 1.517, 18.423], [9.056, 6.517, 22.219], [3.763, 8.27, 24.17], [9.057, -0.482, 22.22], [0.955, 1.274, 24.224], [1.234, 8.259, 18.874], [2.462, -0.476, 18.613], [1.446, 4.802, 18.961], [6.529, -0.475, 22.411], [3.804, 3.02, 22.213], [1.276, 3.022, 22.408], [5.056, 6.522, 23.798], [5.698, 6.627, 15.297], [7.645, 8.274, 22.704], [2.391, 1.274, 22.696], [7.861, 8.317, 20.518], [6.203, 1.273, 24.225], [5.233, 8.818, 17.281], [8.04, 3.231, 18.656], [7.939, 1.309, 20.467], [5.056, -0.478, 23.797], [10.309, 3.022, 23.802], [1.419, 1.37, 18.536], [2.691, 1.292, 20.556], [1.278, 6.522, 22.41], [6.53, 6.524, 22.413], [4.107, 2.933, 20.045], [5.056, 3.022, 23.797], [6.203, 4.772, 24.225], [10.638, 1.079, 13.668], [6.656, 8.135, 18.683], [2.591, 2.447, 14.267], [7.643, 1.274, 22.703], [3.762, 1.271, 24.167], [3.764, 4.774, 24.168], [0.956, 4.772, 24.223], [10.309, 6.522, 23.802], [2.61, 8.229, 20.539], [9.34, 6.504, 20.188], [3.806, 6.518, 22.212], [2.675, 3.014, 18.615], [0.164, 3.249, 18.322], [9.054, 3.021, 22.22], [7.644, 4.773, 22.705], [6.203, 8.275, 24.224], [3.844, -0.461, 20.125], [10.174, 9.507, 18.263], [7.417, 6.397, 15.765], [9.388, 5.476, 11.898], [8.753, -0.515, 16.448], [7.905, 6.472, 18.812], [5.194, -0.318, 15.732], [0.911, 0.98, 16.67], [0.757, 3.623, 12.515], [9.17, 3.452, 16.692], [3.875, 7.235, 16.572], [1.929, 4.321, 14.523], [10.497, 3.469, 14.808], [8.135, 1.535, 16.802], [9.738, 7.973, 12.268], [4.627, 0.849, 14.197], [10.501, 4.688, 20.421], [5.373, 0.986, 17.013], [10.413, 8.321, 20.442], [8.742, 6.559, 14.269], [1.521, -0.096, 14.957], [1.057, 6.095, 14.16], [3.49, 9.188, 15.377], [9.731, 5.81, 16.416], [5.513, 3.159, 18.564], [0.227, 7.062, 15.527]]}, "notes_on_the_results": {"known_limit": "Where our DFT code holds a lanthanide's 4f shell in the core, it uses pslibrary's PAW files with an added f projector. That projector was set by agreement with VASP, so a repeat in VASP isn't wholly independent. "}, "run_times": ["melt and quench of 2 cells with the learned potential PET-MAD, 64 runs (168 atoms): 2,110 to 5,756 s each on 4 vCPUs (AMD EPYC, Intel Xeon).", "r²SCAN relaxation in our DFT code, 128 runs (168 atoms): 141 to 1,227 s each on 16 vCPUs (AMD EPYC, Intel Xeon).", "HSE06 single point in our DFT code, 4 runs (168 atoms): 643 to 1,823 s each on 16 vCPUs (AMD EPYC, Intel Xeon)."]}